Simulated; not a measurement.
{"step": "CO2* → CO* + O*", "covered_by": "O*, 23 in the cell, or 17.0 a nm²", "face": "Mo₃Si(110)", "about": "Part of a network of reactions for the thermal atomic layer deposition of Mo3Si on itself. The slab was cut from the crystal at rev-vdW-DF2's lattice (a = 4.891 Å), and is 6.7 Å thick, with its lowest 44% of atoms held and Si outermost. In rev-vdW-DF2 it had the lowest surface energy of 15 endings of 5 low-index faces that aren't polar, each in its smallest cell, at chemical potentials midway between those of the film's equilibria with its two neighbouring solids. In rev-vdW-DF2's tests of this slab with Cl, CO and an adatom, a finer k-mesh than the energies' moved an energy of adsorption by up to 0.008 eV (0.5%), a wider cell (where the site was the same) by 0.005 eV (0.3%), and more held layers by 0.05 eV (3.1%), where the percentages are of those energies' mean size.", "method": "Plane-wave PAW DFT in our DFT code. rev-vdW-DF2 made the structures and vibrations, from starts that learned potentials proposed, and r²SCAN+rVV10, optB88-vdW and RPBE are single points on those structures. optB88-vdW is close kin to rev-vdW-DF2, so their agreement shows little. RPBE has no dispersion, so it binds large fragments too weakly, to the slab and to each other. A star marks what is adsorbed. Energies are electronic, with no zero-point energy unless they say so. PET-MAD ran with D3 dispersion. The slab is Mo48Si24, with its lowest 32 atoms held, in a cell of 1.35 nm² by 25 Å, with a dipole correction. Its k-mesh is 2×2 shifted for structures and 3×3 shifted for energies, which are extrapolated from a Gaussian smearing of 0.2 eV. Each energy had a search for lower electronic states. rev-vdW-DF2's also tested for a magnet, and the other methods have spin only where it found one. In a bond or a structure the slab's atoms are marked (s) and the layer's (l), and z is from the slab's highest atom under the layer alone. Atoms count as bonded within 1.22 times the sum of their covalent radii plus 0.1 Å, and hollows of different stacking aren't told apart. Wavenumbers are with the slab held still, so by the reduced mass the stretch of a bond to one of its atoms is too low, by up to about half where that atom is much the lighter. The layer is held still too, so the stretch of a heavy atom's bond to one of its light atoms can be several times too low. The layer's copies are spectators, and whatever the equation names is added to them. Every structure has that same count, which stay whole on the slab but are arranged anew, and its energy is taken against the layer alone, as its own search arranged it, which needn't be the lowest way. What is added can squeeze the spectators into the rest of a small cell, which can cost more than on a wide face at this coverage. Only a metal atom that is added, bare or in a complex, may bond to spectators, and not if one of its ligands is their like. Any other bond to one counts as another species, and so as another step. Whether such a layer would form, or last at a process's temperature, isn't tested here. Each reactant and product is at its lowest found, in a cell of its own with the whole layer.", "the_layer_alone_in_rev-vdW-DF2": {"copies_by_their_bonds": {"O to 2 Mo and 1 Si": 15, "O to 1 Mo and 1 Si": 3, "O to 2 Si": 2, "O to 1 Mo and 2 Si": 1, "O to 4 Mo and 1 Si": 1, "O to 3 Mo and 1 Si": 1}, "copies_under_a_slab_atom": 3, "it_rebuilds_the_face": "It moves atoms of the slab by up to about 1.2 Å."}, "search": "The learned potential PET-MAD began 18 scans and 40 guesses with the bonds half made, tried tops in 64 further arrangements of the spectators, and refined the lowest. DFT tried 1 of its lowest paths, and a lower one may exist. Moves between sites, of the spectators too, are taken to be faster than the step.", "known_errors": ["Against 15 barriers of small molecules on Ru, Rh, Ir and NiAl, derived from measurements (three are those of functionals that match molecular beams, one of them RPBE), the mean absolute error was 0.41 eV (46% of the mean size) in rev-vdW-DF2, 0.50 (55%) in r²SCAN+rVV10, 0.35 (39%) in optB88-vdW and 0.16 (18%) in RPBE. On average rev-vdW-DF2 put the 7 from the gas 0.56 eV (77%) too low, the 5 splittings on the surface 0.29 eV (31%) too low and the 3 recombinations 0.28 eV (22%) too high. In rev-vdW-DF2, 29 differences between them of over 0.2 eV (0.87 on average) were 58% off, and 86% had the right sign. So rev-vdW-DF2 missed our pass mark (0.2 eV and 25%, with differences under 50% off and 85% right in sign). RPBE met it. Trends between faces are barely tested. No measured case had a halogen, a precursor or a large ligand, or was on Mo or a silicide.", "That check is of clean faces. Among spectators only two values were checked, water's binding among O on Ru and CO's barrier to burning among O on Rh (with 0.44 of a layer, against the measured 0.5), and the mean absolute error was 0.18 eV (20% of the mean size) in rev-vdW-DF2, 0.33 (37%) in r²SCAN+rVV10, 0.18 (21%) in optB88-vdW and 0.27 (30%) in RPBE. These are too few for a pass.", "A lower arrangement may exist. A fragment that is no step's reactant has seldom had such a start.", "Of 161 random states and tops on covered faces, a search twice as long from another seed found one lower by over 0.1 eV for 29 (18%), by 1.12 eV at most, and only a higher one for 25. It found one for 1 of the 2 that had none.", "In 14 random cases with no spin in the narrower cells, VASP's r²SCAN+rVV10 gave the saddles' heights over their two ends within 0.008 eV of this program's on average (1.0% of their mean size), and 0.04 eV at worst."], "outcome": "The top is a saddle that was converged on DFT's forces, with a negative curvature along its mode. DFT relaxations from its two sides gave the structures before and after it. Those could stop at 0.05 eV/Å, so either may be a shelf and no true minimum.", "top_above_the_free_molecule_eV": {"covered": {"rev-vdW-DF2": 0.74, "r²SCAN+rVV10": 0.3, "optB88-vdW": 0.79, "RPBE": 1.59, "range": "1.29 eV, 151% of their mean size (0.49 eV without RPBE)", "signs": "agree"}, "clean": {"rev-vdW-DF2": -0.09, "r²SCAN+rVV10": -0.07, "optB88-vdW": -0.15, "RPBE": 0.56}}, "top_above_the_products_eV": {"covered": {"rev-vdW-DF2": 1.29, "r²SCAN+rVV10": 1.16, "optB88-vdW": 1.52, "RPBE": 1.12, "range": "0.40 eV, 31% of their mean size (0.36 eV without RPBE)"}, "clean": {"rev-vdW-DF2": 1.49, "r²SCAN+rVV10": 1.51, "optB88-vdW": 1.51, "RPBE": 1.41}}, "rise_of_the_top_from_the_clean_face_eV": {"rev-vdW-DF2": 0.83, "r²SCAN+rVV10": 0.37, "optB88-vdW": 0.94, "RPBE": 1.03, "range": "0.66 eV, 83% of their mean size (0.57 eV without RPBE)", "signs": "agree"}, "rates": {"about": "By transition-state theory, at kT/h over the highest in free energy of the top and the two sides, with no tunnelling, diffusion or count of equivalent paths. Where two fragments meet, a constant is per site, and is to be multiplied by both coverages. The adsorbate's atoms vibrate harmonically on a rigid slab, with imaginary modes and those under 50 cm⁻¹ raised to that, which understates the entropy of what is loosely bound. They leave out the layer's own vibrations and the entropy of its arrangements. The reactants apart have no energy here, so no rise to them is counted.", "°C": [200, 300, 400], "backward": {"rev-vdW-DF2_zero_point_change_to_the_top_eV": -0.07, "rev-vdW-DF2_prefactor_over_the_top_at_300_°C_per_s": "3.6e+13", "log10_rate_constant_per_s": {"rev-vdW-DF2": [0.4, 2.8, 4.4], "r²SCAN+rVV10": [1.9, 4.0, 5.5], "optB88-vdW": [-2.0, 0.8, 2.8], "RPBE": [2.2, 4.3, 5.7], "range": [4.2, 3.5, 2.9], "range_without_RPBE": [3.9, 3.2, 2.7]}}}, "in_rev-vdW-DF2": {"apart": {"CO*": "C to 1 Si", "O*": "O to 2 Mo and 1 Si"}, "along_the_path": {"before": {"eV_against_the_top_on_the_structures_mesh": -1.34, "parting_C2–O3_Å": 1.19, "bonded": "O to 1 Si"}, "top": {"eV_against_the_top_on_the_structures_mesh": 0.0, "parting_C2–O3_Å": 1.78, "bonded": "O to 1 Si"}, "after": {"eV_against_the_top_on_the_structures_mesh": -0.87, "parting_C2–O3_Å": 3.37, "bonded": "C to 1 Si; O to 1 Si"}}, "at_the_top": {"bonds_to_the_slab_Å": {"O3–Si(s)": [1.58]}, "own_bonds_Å": {"O1–C2": 1.16, "C2–O3": 1.78}, "bader_charge_e": -1.11, "bader_charges_e": {"O1": -1.11, "C2": 1.23, "O3": -1.24}, "work_function_eV": {"the_layer_alone": 5.84, "with_it": 6.45}, "moment_of_the_cell_μB": 0.53, "wavenumbers_cm-1": "279i 17 66 82 187 220 340 793 1938", "to_the_nearest_spectators_Å": ["O3–O(l) 2.67", "O3–O(l) 2.84", "O3–O(l) 2.84"], "structure_Å": "O1 0.00 0.00 3.07; C2 -0.35 -0.19 1.99; O3 -1.97 0.47 1.66; Si(s) -2.84 0.33 0.35; O(l) -3.80 1.68 0.13; O(l) -3.97 -0.84 0.13; O(l) -1.98 0.17 -1.16"}}, "notes": ["In rev-vdW-DF2 the reactant's state has a rearranged layer and slab, which by themselves lie 0.74 eV below those against which the top is taken. The path wasn't joined to it, so no energy or rate is taken from that state.", "The top's structure and vibrations were found without spin. Its single point has spin, which lowers it by 0.04 eV in rev-vdW-DF2."], "notes_on_the_results": {"doubts": ["CO*, with the layer, moves an atom of the slab by about 1.5 Å, so it doesn't simply lie on the face as that was cut.", "O*, with the layer, moves an atom of the slab by about 1.73 Å, so it doesn't simply lie on the face as that was cut.", "In rev-vdW-DF2 1 of 6 starts of O* didn't stay as they were. The lowest of those moved an atom of the surface by 2.0 Å, 0.15 eV above the given state.", "The top, with the layer, moves an atom of the slab by about 1.75 Å, so it doesn't simply lie on the face as that was cut."]}, "run_times": ["a search for a fragment's layers with the learned potential PET-MAD (104 atoms): 3,660 s on 16 vCPUs (AMD EPYC).", "anneals by molecular dynamics, and relaxations with a learned potential, and not DFT (95 atoms): 125 s on one shared H100.", "relaxations with a learned potential, and not DFT (95 atoms): 3 s on one shared H100.", "rev-vdW-DF2 relaxation of a slab in our DFT code, 5 runs (95 atoms): 105 to 368 s each on 16 vCPUs (AMD EPYC, Intel Xeon).", "rev-vdW-DF2 single point on a slab in our DFT code, with a search for lower electronic states, 6 runs (95 to 98 atoms): 63 to 1,166 s each on 16 vCPUs (AMD EPYC, Intel Xeon).", "a search for a fragment's poses with the learned potential PET-MAD (75 atoms): 700 s on 16 vCPUs (AMD EPYC).", "a search for a step's saddles with the learned potential PET-MAD, 2 runs (75 to 98 atoms): 1,762 to 1,827 s each on 16 vCPUs (AMD EPYC, Intel Xeon).", "a search for a fragment's poses among spectators with the learned potential PET-MAD (98 atoms): 1,013 s on 16 vCPUs (AMD EPYC).", "rev-vdW-DF2 search for a saddle and its ends in our DFT code, with the learned potential PET-MAD choosing the steps (98 atoms): 920 s on 16 vCPUs (AMD EPYC).", "r²SCAN+rVV10 single point on a slab in our DFT code, with a search for lower electronic states, 3 runs (95 to 98 atoms): 190 to 768 s each on 16 vCPUs (AMD EPYC, Intel Xeon).", "optB88-vdW single point on a slab in our DFT code, with a search for lower electronic states, 3 runs (95 to 98 atoms): 56 to 311 s each on 16 vCPUs (AMD EPYC).", "RPBE single point on a slab in our DFT code, with a search for lower electronic states, 3 runs (95 to 98 atoms): 66 to 233 s each on 16 vCPUs (AMD EPYC, Intel Xeon).", "rev-vdW-DF2 force constants of an adsorbate by finite differences in our DFT code (98 atoms): 258 s on 16 vCPUs (AMD EPYC)."]}